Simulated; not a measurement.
{"formula": "SrAs2O4", "space_group": "C2/m", "property": "relaxed structure and formation energy", "method": {"name": "r²SCAN+rVV10", "program": "dft", "known_error": "On layered crystals in our tests, it missed measured formation enthalpies by 0.08 eV per atom and volumes by 1.9% on average. Its competing phases and elements may have used one too. Put on one zero, their energies agreed within 0.13 meV per atom in nine of ten, but about one magnetic run in fifty ended in another state."}, "notes": ["A learned potential took the relaxation's first steps, and DFT finished it. No distortion of lower symmetry was looked for, except any that an order of spins or orbitals brings, so the crystal may be unstable against one.", "The hull is built from a list of measured and predicted phases of these elements, in the same method. Most of those were relaxed by a learned potential and then loosely by DFT, which in a few left the potential's cell as it was.", "A label such as As1 counts that element's sites, in the structure's order.", "The formation energy is relative to fcc Sr (ferromagnetic in r²SCAN+rVV10, unlike the real metal; the moments lower that metal by about 8 meV per Sr atom), grey As and O₂ molecules.", "The gap in r²SCAN+rVV10 is typically 20 to 30% too narrow, by our tests."], "structure": {"cell": {"a": 17.894, "b": 4.121, "c": 6.495, "beta": 94.86}, "sites": [["Sr", "4i", 0.2469, 0, 0.249], ["As", "4i", 0.093, 0, 0.7891], ["As", "4i", 0.4069, 0, 0.5669], ["O", "4i", 0.1007, 0, 0.5106], ["O", "4i", 0.1853, 0, 0.8927], ["O", "4i", 0.3139, 0, 0.6198], ["O", "4i", 0.3963, 0, 0.2854]], "relaxed_in": "r²SCAN+rVV10", "before_relaxation": {"source": "a guess, made by putting other elements into another crystal's structure, and relaxing or resizing it with learned potentials", "space_group": "C2/m", "cell": {"a": 18.889, "b": 4.182, "c": 6.17, "beta": 95.44}, "sites": [["Sr", "4i", 0.2475, 0, 0.2509], ["As", "4i", 0.099, 0, 0.7822], ["As", "4i", 0.4024, 0, 0.5873], ["O", "4i", 0.1025, 0, 0.4897], ["O", "4i", 0.1881, 0, 0.879], ["O", "4i", 0.3132, 0, 0.6314], ["O", "4i", 0.3952, 0, 0.2921]]}}, "values": {"formation_energy_eV_per_atom": -1.947, "energy_above_hull_meV_per_atom": 65, "cohesive_energy_eV_per_atom": 4.73, "band_gap_eV": 4.01, "gap_is_direct": false, "least_direct_gap_eV": 4.12, "density_g_per_cm3": 4.2, "volume_Å3_per_atom": 17.04, "magnetic_order": "none", "dimensions_of_bonding": 2, "is_polar": false, "nearest_neighbours_Å": {"As–O": 1.73, "Sr–O": 2.48}, "neighbours": {"Sr": "7 O at 2.48 to 2.66 Å [1 more O at 3.24 Å]", "As1 and As2": "4 O (2 at 1.73 to 1.83 and 2 at 2.12 to 2.13 Å, the nearest two 100 to 104° apart)", "O1": "3 As (1 at 1.83 and 2 at 2.12 Å)", "O2 and O3": "1 As at 1.73 Å and 3 Sr at 2.48 to 2.60 Å", "O4": "3 As (1 at 1.82 and 2 at 2.13 Å) and 1 Sr at 2.66 Å"}, "shortest_distances_of_other_pairs_Å": {"Sr–Sr": 3.84}, "lowest_mixture_of_other_formulas": [{"formula": "Sr3(AsO4)2", "space_group": "R-3m", "share_of_atoms": 0.619, "formation_energy_eV_per_atom": -2.583, "structure_is_from": "the Materials Project"}, {"formula": "As2O3", "space_group": "P2_1/c", "share_of_atoms": 0.318, "formation_energy_eV_per_atom": -1.299, "structure_is_from": "the Materials Project"}, {"formula": "As", "share_of_atoms": 0.064}], "energy_above_that_mixture_meV_per_atom": 65}, "notes_on_the_results": {"notes": ["Through its 7 O, Sr shares edges with 6 Sr and 3 As, and corners with 3 As. Through its 4 O, As1 shares edges with 2 Sr and 2 As, and corners with 1 Sr and 2 As (As–O–As 151°). Through its 4 O, As2 shares edges with 1 Sr and 2 As, and corners with 2 Sr and 2 As (As–O–As 152°).", "The strongest bonds, judged by their lengths, form layers, and the shortest contact between those is As–As at 3.51 Å.", "Another structure of this formula, one built by analogy with a form of SrBi₂O₄, in space group C2, lies 52 meV per atom below the crystal. That structure has a formation energy of −1.998 eV per atom and 17.5 Å³ per atom, and is listed with 14 atoms in its primitive cell. On its own mesh of k-points, that structure's gap is 4.2 eV in r²SCAN+rVV10.", "No moments survive from a start with parallel spins.", "The band gap is indirect, from a point near k = (1, 0.32, 0) to the zone-boundary point k = (1, 0, −0.5). The least direct gap lies at a point near k = (1.05, 0.34, −0.48). Here k is in the reciprocal axes of the conventional cell."]}, "run_times": {"relaxation_and_ground_state": ["The learned potential PET-MAD, first guess at the structure, which DFT may not use (14 atoms): 28 s on 4 vCPUs (Intel Xeon).", "r²SCAN+rVV10 single point (14 atoms, 36 k-points, spin-polarised): 12 s on 4 vCPUs (AMD EPYC).", "r²SCAN+rVV10 relaxation, 2 runs (14 atoms): 9 s (162 k-points, 2 steps) and 13 s (36 k-points, 10 steps) on 16 vCPUs (AMD EPYC).", "r²SCAN+rVV10 single point with band energies, 2 runs (14 atoms, 36 k-points): 7 s (bands at 43 k-points) and 10 s (bands at 89 k-points) on 16 vCPUs (AMD EPYC).", "Together these used 13 vCPU-minutes."]}}